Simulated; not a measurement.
{"title": "Ligand's removal by adsorbed hydrogen, on bare Ta(110): first CH₄ dissociates at a bond to H; and in this step the two parts join again and leave", "sort": "ligand's removal by adsorbed hydrogen", "process": "Steps of this sort occur in the reducing step of a metal's deposition. These molecules and this surface are one of many combinations that were calculated for comparison, and need not be a working process.", "equation": "Me* + H* → CH₄", "notation": "A star marks what is bound to the surface.", "surface": "bare Ta(110), carrying the product of CH₄ → Me* + H*", "molecules": ["CH₄, methane"], "series": [{"series": "on several surfaces: first CH₄ dissociates at a bond to H; and in this step the two parts join again and leave", "what_changes": "the surface", "here": "bare Ta(110)"}, {"series": "on bare Ta(110): first HL dissociates at a bond to H; and in this step the two parts join again and leave", "what_changes": "the ligand L", "here": "Me"}], "method": {"slab": "The slab was cut from the bulk crystal, with 4 atomic layers. The lowest 2 are held at the bulk's places. The cell has r²SCAN+rVV10's own lattice constants. For this record DFT relaxed all but the 32 held atoms of the slab's 69 (Ta₆₄CH₄), in a periodic cell of 11.41 by 11.41 Å at 109° (1.23 nm²) that is 25 Å high.", "dft": "Plane-wave PAW DFT in our DFT code, with a cutoff of 510 eV (around which the plane waves fade out), a 3×3 mesh of k-points shifted from Γ by 0.5 and 0.5 of a step, Gaussian smearing of 0.2 eV and a dipole correction. Each gas is one molecule in a box, at the same cutoff. Structures were converged on r²SCAN+rVV10's own forces, to 0.03 eV/Å unless a doubt says otherwise, by our optimiser, in which a learned potential only chooses the next point. Each energy is then a single point with a search for lower electronic states, magnetic ones included. The values in rev-vdW-DF2 and RPBE are such single points on r²SCAN+rVV10's structures, and not those methods' own minima or saddles. RPBE has no dispersion term, so can put a state that dispersion binds, as it does a large adsorbed molecule, far too high.", "search": "Paths were searched with the potential PET-MAD (PET-MAD-S 1.6, learned from r²SCAN without spin), with D3(BJ) added. From 1 choice of reacting atoms it relaxed 189 poses with the bonds half made, tried to climb from 2 of them to saddles, and drove the bonds from 20 other starts, and found 19 paths, repeats included. A second learned potential made 118 further searches for saddles. 8 of the lowest paths were then tried in DFT. The record gives one that runs downhill from the gas if there is one, and otherwise the lowest, preferring those without side reactions. Each saddle has a negative curvature in DFT, and was followed down on both sides. A lower path, or another reaction altogether, may exist.", "zero_point_terms": "They are harmonic, from the vibrations of 10 atoms at and around the reacting bonds, with all the others held. Each is for r²SCAN+rVV10's own states, and needn't suit a method whose value is between others.", "warnings": "The optimiser's points go through the program's interface for dynamics, which can warn of a trajectory's energy whenever the search jumps to an unrelated structure. A real change of electronic state at a given structure shows against its single point, and is then listed as a doubt."}, "known_errors": ["Too few measurements were found to check this sort of step. Against the barrier to H₂'s desorption from Cu(111), derived from experiments, r²SCAN+rVV10 was 0.10 eV too high (11% of its size). On the same structures the error was 0.01 eV (1%) in rev-vdW-DF2, 0.01 eV (1%) in RPBE.", "In 97 random steps of this kind, searched with one potential, a second search with twice the tries found a path more than 0.1 eV lower, or one with no barrier, in 16, where barriers averaged 0.9 eV. Three slower ones hadn't ended, and neither search can find a mechanism that wasn't among its routes.", "On our structures, mostly of non-metals, VASP's single points repeated 133 of r²SCAN+rVV10's barriers to 0.008 eV on average (1% of their mean size), and 159 reaction energies to 0.012 eV (1%). A finer k-mesh moved such values by under 0.01 eV on average (under 1%), and by 0.17 eV at most.", "Energies are electronic ones, extrapolated to no smearing, with no zero-point, thermal or entropy terms and no spin–orbit coupling. They hold for this slab and coverage, and the slab's size wasn't varied for this case."], "reacting_bonds": {"site_and_mechanism": "from neighbouring sites", "bonds_to_form": ["H66–C65"], "bonds_free_to_break_or_stay": ["H66–Ta50", "H66–Ta51", "H66–Ta62", "C65–Ta58", "C65–Ta62", "C65–Ta63"]}, "outcome": "Two saddles were found on the path.", "values": [{"quantity": "barrier", "definition": "The energy of saddle 2 less that of the surface before the step. It's the path's largest rise from a minimum to a later saddle.", "eV": {"r²SCAN+rVV10": 2.08, "rev-vdW-DF2": 1.9, "RPBE": 1.83}, "agreement": "The slab's 2 methods with dispersion span 0.18 eV, or 9% of r²SCAN+rVV10's value.", "zero_point_term_to_add_eV": {"r²SCAN+rVV10": 0.0}}, {"quantity": "reverse barrier", "definition": "The energy of saddle 2 less that of the path's end. It's the largest such rise on the way back from the path's end.", "eV": {"r²SCAN+rVV10": 0.48, "rev-vdW-DF2": 0.67, "RPBE": 1.02}, "agreement": "The slab's 2 methods with dispersion span 0.19 eV, or 40% of r²SCAN+rVV10's value.", "zero_point_term_to_add_eV": {"r²SCAN+rVV10": -0.11}}, {"quantity": "reaction energy", "definition": "The energy of the products apart less that of the surface before the step. It's negative where the step releases energy. The surface after was relaxed from this path's end, and may not be in its lowest form.", "eV": {"r²SCAN+rVV10": 1.72, "rev-vdW-DF2": 1.33, "RPBE": 0.73}, "agreement": "The slab's 2 methods with dispersion agree on the sign, and span 0.39 eV, or 23% of r²SCAN+rVV10's value. RPBE, without dispersion, has the same sign as r²SCAN+rVV10.", "zero_point_term_to_add_eV": {"r²SCAN+rVV10": 0.11}}, {"quantity": "reaction energy before anything leaves", "definition": "The energy of the path's end less that of the surface before the step.", "eV": {"r²SCAN+rVV10": 1.6, "rev-vdW-DF2": 1.23, "RPBE": 0.81}, "agreement": "The slab's 2 methods with dispersion agree on the sign, and span 0.37 eV, or 23% of r²SCAN+rVV10's value. RPBE, without dispersion, has the same sign as r²SCAN+rVV10.", "zero_point_term_to_add_eV": {"r²SCAN+rVV10": 0.12}}, {"quantity": "desorption energy of what leaves", "definition": "The energy of the products apart less that of the path's end. It includes the surface's relaxation afterwards, and no barrier to it was searched for.", "eV": {"r²SCAN+rVV10": 0.12, "rev-vdW-DF2": 0.1, "RPBE": -0.08}, "agreement": "The slab's 2 methods with dispersion agree on the sign, and span 0.02 eV, or 17% of r²SCAN+rVV10's value. RPBE, without dispersion, has the opposite sign to r²SCAN+rVV10.", "zero_point_term_to_add_eV": {"r²SCAN+rVV10": -0.01}}], "rate_constants": {"about": "log₁₀ of rates in s⁻¹ over one saddle at one site, by harmonic transition-state theory. Each takes its method's energies, and r²SCAN+rVV10's quantum vibrations of the atoms that the zero-point terms cover, with those under 50 cm⁻¹ raised to that. The spread is that of the methods with dispersion. It isn't the whole error, since tunnelling, other paths, anharmonic motion and the other atoms' entropy are left out. None is given where a barrier is too low for the theory, or from a molecule that the method binds by under 3kT. They haven't been checked against measurements, and aren't rates of growth or etching.", "tables": [{"of": "From the surface before the step over saddle 2.", "rates": [{"celsius": 100, "log10_per_second": {"r²SCAN+rVV10": -14.4, "rev-vdW-DF2": -12.0, "RPBE": -11.0}, "spread_in_decades": 2.4}, {"celsius": 200, "log10_per_second": {"r²SCAN+rVV10": -8.3, "rev-vdW-DF2": -6.4, "RPBE": -5.7}, "spread_in_decades": 1.9}, {"celsius": 300, "log10_per_second": {"r²SCAN+rVV10": -4.4, "rev-vdW-DF2": -2.8, "RPBE": -2.2}, "spread_in_decades": 1.6}, {"celsius": 400, "log10_per_second": {"r²SCAN+rVV10": -1.6, "rev-vdW-DF2": -0.2, "RPBE": 0.3}, "spread_in_decades": 1.4}]}, {"of": "Backwards from the path's end over saddle 2. The molecule can desorb instead, so this doesn't rank gases by how readily they react.", "rates": [{"celsius": 100, "log10_per_second": {"r²SCAN+rVV10": 5.5, "rev-vdW-DF2": null, "RPBE": null}}]}]}, "notes": ["A separate search over sites and conformers found no product of this equation alone that lies more than 0.05 eV below this path's."], "states": {"about": "All of these are r²SCAN+rVV10's, unless a key names another method. An atom's number is its place in the cell, and a bonded neighbour is any atom within about 1.3 times the sum of the covalent radii, which at a saddle can be a mere contact. Energies count from the surface before the step, with any arriving gas far away. An imaginary wavenumber is from DFT's curvature along a direction that the optimiser's model gave, so its size is a lower limit. Stiff vibrations are the harmonic ones above 1300 cm⁻¹, of the atoms around the reacting bonds alone. Where a molecule has no bound empty level, its LUMO is a state of its box. A d band's centre is taken from 10 eV below the Fermi level to 5 eV above. The dipole is the whole cell's, and is positive where its positive end is on top.", "in_order": [{"state": "the surface before the step", "is": "a minimum", "energy_eV": 0.0, "lengths_Å": {"H66–C65": 2.96, "H66–Ta50": 2.0, "H66–Ta51": 2.05, "H66–Ta62": 2.04, "C65–Ta58": 2.45, "C65–Ta62": 2.39, "C65–Ta63": 2.45}, "stiff_vibrations_per_cm": [1331, 1357, 2751, 2787, 2868], "bonded_neighbours_Å": {"Ta50": "H66 2.00, 10 Ta at 2.77 to 3.29", "Ta51": "H66 2.05, 10 Ta at 2.78 to 3.30", "Ta58": "C65 2.45, 10 Ta at 2.79 to 3.29", "Ta62": "H66 2.04, C65 2.39, 10 Ta at 2.81 to 3.31", "Ta63": "H68 2.26, C65 2.45, 10 Ta at 2.78 to 3.29", "C65": "H69 1.11, H67 1.12, H68 1.12, Ta62 2.39, Ta63 2.45, Ta58 2.45", "H66": "Ta50 2.00, Ta62 2.04, Ta51 2.05"}, "bader_charges_e": {"Ta50": 0.1, "Ta51": 0.1, "Ta58": 0.12, "Ta62": 0.4, "Ta63": 0.15, "C65": -0.66, "H66": -0.61}, "work_function_eV": 4.66, "d_band_centres_from_the_fermi_level_eV": {"Ta50": 0.52, "Ta51": 0.55, "Ta58": 0.59, "Ta62": 0.44, "Ta63": 0.57}, "dipole_e_Å": 0.26}, {"state": "the path's start", "is": "a minimum", "energy_eV": 0.0, "lengths_Å": {"H66–C65": 2.96, "H66–Ta50": 2.0, "H66–Ta51": 2.05, "H66–Ta62": 2.04, "C65–Ta58": 2.45, "C65–Ta62": 2.39, "C65–Ta63": 2.45}}, {"state": "saddle 1", "is": "a saddle", "energy_eV": 0.32, "lengths_Å": {"H66–C65": 2.53, "H66–Ta50": 2.72, "H66–Ta51": 1.94, "H66–Ta62": 2.0, "C65–Ta58": 2.4, "C65–Ta62": 2.45, "C65–Ta63": 2.48}, "angles_deg": {"Ta50–H66–C65": 133, "Ta51–H66–C65": 142, "Ta62–H66–C65": 64, "Ta58–C65–H66": 116, "Ta62–C65–H66": 47, "Ta63–C65–H66": 58}, "imaginary_wavenumber_per_cm": 591, "stiff_vibrations_per_cm": [1348, 1366, 1410, 2741, 2774, 2922], "bonded_neighbours_Å": {"Ta50": "10 Ta at 2.77 to 3.31", "Ta51": "H66 1.94, 10 Ta at 2.78 to 3.31", "Ta58": "H67 2.26, C65 2.40, 10 Ta at 2.80 to 3.32", "Ta62": "H66 2.00, C65 2.45, 10 Ta at 2.83 to 3.31", "Ta63": "H68 2.27, C65 2.48, 10 Ta at 2.80 to 3.32", "C65": "H69 1.11, H67 1.12, H68 1.12, Ta58 2.40, Ta62 2.45, Ta63 2.48", "H66": "Ta51 1.94, Ta62 2.00"}, "bader_charges_e": {"Ta50": -0.07, "Ta51": 0.1, "Ta58": 0.15, "Ta62": 0.34, "Ta63": 0.22, "C65": -0.65, "H66": -0.57}, "work_function_eV": 4.65, "dipole_e_Å": 0.26}, {"state": "intermediate 1", "is": "a minimum", "energy_eV": 0.26, "lengths_Å": {"H66–C65": 2.39, "H66–Ta50": 3.14, "H66–Ta51": 1.94, "H66–Ta62": 2.07, "C65–Ta58": 2.38, "C65–Ta62": 2.47, "C65–Ta63": 2.5}, "other_bonds_since_the_reactants": "Ta63–H66 formed"}, {"state": "saddle 2", "is": "a saddle", "energy_eV": 2.08, "lengths_Å": {"H66–C65": 1.28, "H66–Ta50": 3.74, "H66–Ta51": 2.91, "H66–Ta62": 2.0, "C65–Ta58": 2.88, "C65–Ta62": 2.71, "C65–Ta63": 2.8}, "angles_deg": {"Ta50–H66–C65": 138, "Ta51–H66–C65": 170, "Ta62–H66–C65": 109, "Ta58–C65–H66": 96, "Ta62–C65–H66": 44, "Ta63–C65–H66": 45}, "imaginary_wavenumber_per_cm": 580, "stiff_vibrations_per_cm": [1422, 1460, 1584, 2671, 3004, 3084], "bonded_neighbours_Å": {"Ta50": "10 Ta at 2.78 to 3.28", "Ta51": "10 Ta at 2.77 to 3.30", "Ta58": "H67 2.21, 10 Ta at 2.79 to 3.34", "Ta62": "H66 2.00, C65 2.71, 10 Ta at 2.77 to 3.32", "Ta63": "H66 2.10, 10 Ta at 2.77 to 3.34", "C65": "H69 1.09, H68 1.10, H67 1.12, H66 1.28, Ta62 2.71", "H66": "C65 1.28, Ta62 2.00, Ta63 2.10"}, "bader_charges_e": {"Ta50": -0.13, "Ta51": -0.05, "Ta58": -0.04, "Ta62": 0.04, "Ta63": -0.01, "C65": -0.29, "H66": -0.16}, "work_function_eV": 4.54, "dipole_e_Å": 0.34, "other_bonds_since_the_reactants": "Ta63–H68 parted"}, {"state": "the path's end", "is": "a minimum", "energy_eV": 1.6, "lengths_Å": {"H66–C65": 1.09, "H66–Ta50": 3.86, "H66–Ta51": 4.12, "H66–Ta62": 3.05, "C65–Ta58": 4.67, "C65–Ta62": 3.81, "C65–Ta63": 4.8}, "bonded_neighbours_Å": {"Ta50": "10 Ta at 2.77 to 3.30", "Ta51": "10 Ta at 2.77 to 3.29", "Ta58": "10 Ta at 2.77 to 3.30", "Ta62": "10 Ta at 2.78 to 3.29", "Ta63": "10 Ta at 2.77 to 3.30", "C65": "H69 1.09, H68 1.09, H67 1.09, H66 1.09", "H66": "C65 1.09"}, "bader_charges_e": {"Ta50": -0.13, "Ta51": -0.13, "Ta58": -0.13, "Ta62": -0.09, "Ta63": -0.13, "C65": 0.0, "H66": -0.03}, "work_function_eV": 4.87, "dipole_e_Å": 0.12, "other_bonds_since_the_reactants": "Ta63–H68 parted"}, {"state": "the surface after the step", "is": "a minimum", "bonded_neighbours_Å": {"Ta50": "10 Ta at 2.78 to 3.30", "Ta51": "10 Ta at 2.77 to 3.30", "Ta58": "10 Ta at 2.78 to 3.30", "Ta62": "10 Ta at 2.78 to 3.29", "Ta63": "10 Ta at 2.78 to 3.30"}, "bader_charges_e": {"Ta50": -0.13, "Ta51": -0.13, "Ta58": -0.13, "Ta62": -0.13, "Ta63": -0.13}, "work_function_eV": 4.98, "dipole_e_Å": 0.04}, {"state": "the leaving gas", "is": "a molecule of CH₄", "lengths_Å": {"H66–C65": 1.09}, "bonded_neighbours_Å": {"C65": "H69 1.09, H68 1.09, H66 1.09, H67 1.09", "H66": "C65 1.09"}, "bader_charges_e": {"C65": 0.02, "H66": -0.01}, "homo_lumo_gap_eV": {"r²SCAN+rVV10": 9.74}}]}, "structures": {"about": "Positions in Å of the reacting groups and the atoms that hold them, with the vacuum along +z. The slab is periodic in its plane, so two bonded atoms may be printed a cell apart. The minima and saddles are r²SCAN+rVV10's.", "the path's start": "Ta50 2.89 8.03 12.88; Ta51 1.90 10.73 12.91; Ta58 -2.83 8.06 12.94; Ta62 0.03 8.08 12.94; Ta63 -1.01 10.79 12.92; C65 -1.36 9.07 14.62; H66 1.53 9.01 13.96; H67 -2.31 8.69 15.08; H68 -1.31 10.10 15.05; H69 -0.57 8.52 15.18", "saddle 1": "Ta50 2.88 8.04 12.89; Ta51 1.92 10.77 12.88; Ta58 -2.86 8.04 12.92; Ta62 0.00 8.07 12.96; Ta63 -0.95 10.75 12.96; C65 -1.49 9.01 14.64; H66 0.89 9.54 13.98; H67 -2.46 8.64 15.06; H68 -1.46 10.05 15.06; H69 -0.74 8.47 15.24", "saddle 2": "Ta50 2.89 8.04 12.89; Ta51 1.91 10.73 12.89; Ta58 -2.89 8.06 12.91; Ta62 0.07 8.06 12.90; Ta63 -1.00 10.81 12.89; C65 -1.24 9.04 15.05; H66 -0.28 9.43 14.31; H67 -2.25 8.57 14.96; H68 -1.43 10.00 15.55; H69 -0.67 8.41 15.73", "the path's end": "Ta50 2.86 8.07 12.88; Ta51 1.90 10.76 12.88; Ta58 -2.86 8.07 12.88; Ta62 0.00 8.07 12.89; Ta63 -0.95 10.76 12.88; C65 -0.18 7.96 16.70; H66 0.46 8.35 15.90; H67 -1.06 7.49 16.28; H68 -0.48 8.80 17.33; H69 0.39 7.24 17.28"}, "run_times": ["search for the lowest product with the learned potential PET-MAD and D3(BJ), 2 runs (69 atoms): 42 to 142 s each on 16 vCPUs (Intel Xeon).", "first guesses at the step's saddles with the learned potential PET-MAD and D3(BJ), 2 runs (69 atoms): 102 to 228 s each on 16 vCPUs (AMD EPYC, Intel Xeon).", "relaxations with a learned potential, and not DFT, 2 runs (64 to 69 atoms): 3 to 14 s each on one shared H100.", "checks of the proposed structures with the learned potential PET-MAD and D3(BJ), 3 runs (69 atoms): 20 to 95 s each on 8 vCPUs (Intel Xeon).", "r²SCAN+rVV10 relaxation in our DFT code, with the learned potential PET-MAD choosing the steps, 9 runs (64 to 69 atoms): 242 to 615 s each on 16 vCPUs (AMD EPYC, Intel Xeon, Intel Xeon Platinum 8375C).", "r²SCAN+rVV10 single point in our DFT code, with a search for lower electronic states, 14 runs (64 to 69 atoms): 1,048 to 4,155 s each on 16 vCPUs (AMD EPYC, AMD EPYC 9755, Intel Xeon, Intel Xeon 6975P-C).", "r²SCAN+rVV10 relaxation of a molecule in our DFT code, with the learned potential PET-MAD choosing the steps, 2 runs (5 atoms): 12 to 24 s each on 8 vCPUs (AMD EPYC, Intel Xeon).", "r²SCAN+rVV10 single point of a molecule in our DFT code, with a search for lower electronic states, 2 runs (5 atoms): 13 to 24 s each on 8 vCPUs (AMD EPYC, Intel Xeon).", "search for the step's paths with the learned potential PET-MAD and D3(BJ) (69 atoms): 1,319 s on 16 vCPUs (AMD EPYC).", "searches for saddles and their ends with a learned potential, and not DFT, 3 runs (69 atoms): 2 to 40 s each on one shared H100.", "turning groups about their bonds, with no energies: 3 s on 4 vCPUs (Intel Xeon).", "r²SCAN+rVV10 search for saddles and their ends in our DFT code, with the learned potential PET-MAD choosing the steps (69 atoms): 10,917 s on 16 vCPUs (AMD EPYC).", "rev-vdW-DF2 single point of a molecule in our DFT code, with a search for lower electronic states (5 atoms): 18 s on 8 vCPUs (Intel Xeon).", "RPBE single point of a molecule in our DFT code, with a search for lower electronic states (5 atoms): 11 s on 8 vCPUs (Intel Xeon).", "rev-vdW-DF2 single point in our DFT code, with a search for lower electronic states (69 atoms): 588 s on 16 vCPUs (AMD EPYC).", "RPBE single point in our DFT code, with a search for lower electronic states (69 atoms): 911 s on 16 vCPUs (Intel Xeon).", "a run of our DFT code that needed more memory (69 atoms): 2,063 s on 16 vCPUs (AMD EPYC 9755).", "rev-vdW-DF2 single points on 4 structures in our DFT code, with a search for lower electronic states (69 atoms): 3,413 s on 32 vCPUs (Intel Xeon).", "RPBE single points on 4 structures in our DFT code, with a search for lower electronic states (69 atoms): 3,455 s on 16 vCPUs (Intel Xeon).", "r²SCAN+rVV10 force constants by finite differences in our DFT code, 5 runs (64 to 69 atoms): 3,102 to 10,646 s each on 16 vCPUs (AMD EPYC 9755, Intel Xeon, Intel Xeon 6975P-C).", "r²SCAN+rVV10 force constants by finite differences in our DFT code (5 atoms): 91 s on 8 vCPUs (Intel Xeon)."]}